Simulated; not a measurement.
{"formula": "Na5InO4", "space_group": "Pbca", "property": "relaxed structure and formation energy", "method": {"name": "r²SCAN", "program": "dft", "known_error": "On oxides and halides in our tests, it missed measured formation enthalpies by 0.07 eV per atom and volumes by 1% on average. Its competing phases and elements may have used any of our builds. Put on one zero, their energies agreed within 0.13 meV per atom in nine of ten, but about one magnetic run in fifty ended in another state."}, "notes": ["A learned potential took the relaxation's first steps, and DFT finished it. No distortion of lower symmetry was looked for, except any that an order of spins or orbitals brings, so the crystal may be unstable against one.", "The hull is built from a list of measured and predicted phases of these elements, in the same method. Most of those were relaxed by a learned potential and then loosely by DFT, which in a few left the potential's cell as it was.", "A label such as Na1 counts that element's sites, in the structure's order.", "The formation energy is relative to bcc Na, tetragonal In and O₂ molecules.", "The gap of an oxide of Zn, Cd, In or tetravalent Sn in r²SCAN is often half the real one."], "structure": {"cell": {"a": 10.526, "b": 10.728, "c": 10.664}, "sites": [["Na", "8c", 0.0952, 0.1472, 0.1249], ["Na", "8c", 0.1032, 0.6616, 0.881], ["Na", "8c", 0.1323, 0.6184, 0.1502], ["Na", "8c", 0.1425, 0.103, 0.3871], ["Na", "8c", 0.1668, 0.6176, 0.6068], ["In", "8c", 0.1153, 0.1215, 0.8527], ["O", "8c", 0.0005, 0.2438, 0.9569], ["O", "8c", 0.0104, 0.5118, 0.7475], ["O", "8c", 0.2322, 0.2432, 0.753], ["O", "8c", 0.2376, 0.0439, 0.9856]], "relaxed_in": "r²SCAN", "before_relaxation": {"source": "a calculated one from the Materials Project", "space_group": "Pbca", "cell": {"a": 10.502, "b": 10.707, "c": 10.65}, "sites": [["Na", "8c", 0.0956, 0.1475, 0.1245], ["Na", "8c", 0.1032, 0.6616, 0.8813], ["Na", "8c", 0.1319, 0.6182, 0.1495], ["Na", "8c", 0.1426, 0.1032, 0.387], ["Na", "8c", 0.1668, 0.6174, 0.6072], ["In", "8c", 0.1152, 0.1213, 0.8523], ["O", "8c", 0.0003, 0.244, 0.9572], ["O", "8c", 0.0114, 0.5113, 0.7477], ["O", "8c", 0.2327, 0.2435, 0.7525], ["O", "8c", 0.238, 0.0438, 0.9859]]}}, "values": {"formation_energy_eV_per_atom": -1.567, "energy_above_hull_meV_per_atom": 0, "cohesive_energy_eV_per_atom": 3.48, "band_gap_eV": 2.29, "gap_is_direct": true, "least_direct_gap_eV": 2.29, "density_g_per_cm3": 3.24, "volume_Å3_per_atom": 15.05, "magnetic_order": "none", "dimensions_of_bonding": 3, "is_polar": false, "nearest_neighbours_Å": {"In–O": 2.07, "Na–O": 2.28}, "neighbours": {"Na1, Na2, Na3 and Na4": "4 O at 2.28 to 2.38 Å [NaO₄, with angles of 87 to 134°]", "Na5": "4 O (1 at 2.29, 2 at 2.32 and 1 at 2.50 Å) [NaO₄, with angles of 87 to 132°]", "In": "4 O (1 at 2.07, 2 at 2.09 and 1 at 2.10 Å) [InO₄ tetrahedron, angles 103 to 121°]", "O1, O2, O3 and O4": "1 In at 2.07 to 2.10 Å and 5 Na at 2.28 to 2.50 Å"}, "shortest_distances_of_other_pairs_Å": {"Na–Na": 2.87, "Na–In": 2.92}, "lowest_mixture_of_other_formulas": [{"formula": "Na2O", "space_group": "Fm-3m", "share_of_atoms": 0.6, "formation_energy_eV_per_atom": -1.356, "structure_is_from": "the Materials Project"}, {"formula": "NaInO2", "space_group": "R-3m", "share_of_atoms": 0.4, "formation_energy_eV_per_atom": -1.88, "structure_is_from": "the Materials Project"}], "energy_above_that_mixture_meV_per_atom": -1}, "notes_on_the_results": {"notes": ["Through their 4 O, Na1, Na2, Na4 and Na5 each share edges with 3 Na and 1 In, and corners with 10 Na (Na–O–Na 79 to 172°) and 2 In. Through its 4 O, Na3 shares edges with 4 Na, and corners with 8 Na (Na–O–Na 91 to 169°) and 4 In. Through its 4 O, In shares edges with 4 Na, and corners with 12 Na.", "Another structure of this formula, one from the Materials Project in space group Pmmn, lies 6 meV per atom above the crystal.", "The relaxed crystal is itself among the listed phases, one from the Materials Project, and the Materials Project or the COD lists a sample in its space group.", "No moments survive from a start with parallel spins.", "The band gap is direct, at Γ."]}, "run_times": {"relaxation_and_ground_state": ["The learned potential PET-MAD, first guess at the structure, which DFT may not use (80 atoms): 17 s on 4 vCPUs (AMD EPYC).", "r²SCAN single point, 2 runs (80 atoms): 22 s (36 k-points) and 32 s (3×3×3 k-mesh, spin-polarised) on 16 vCPUs (AMD EPYC).", "r²SCAN relaxation (80 atoms, 3×3×3 k-mesh, 4 steps): 28 s on 16 vCPUs (Intel Xeon).", "r²SCAN single point with band energies, 2 runs (80 atoms, 3×3×3 k-mesh): 22 s (bands at 4 k-points) and 57 s (bands at 46 k-points) on 16 vCPUs (AMD EPYC).", "Together these used 44 vCPU-minutes."]}}